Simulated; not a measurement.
{"formula": "LaSi2P6", "space_group": "Cmc2_1", "property": "a calculation that gave no result", "of": {"calculation": "a switching path"}, "method": {"name": "a switching path, for the crystal as relaxed in r²SCAN", "program": "The DFT code for the ground state"}, "structure": {"cell": {"a": 10.183, "b": 28.373, "c": 10.474}, "sites": [["La", "4a", 0, 0.0413, 0], ["La", "4a", 0, 0.234, 0.4611], ["La", "4a", 0, 0.31, 0.9804], ["La", "4a", 0, 0.4187, 0.575], ["Si", "8b", 0.1608, 0.0807, 0.3981], ["Si", "8b", 0.1707, 0.4336, 0.2164], ["Si", "8b", 0.1712, 0.1785, 0.1899], ["Si", "8b", 0.1772, 0.1649, 0.8569], ["P", "4a", 0, 0.0429, 0.2981], ["P", "4a", 0, 0.0774, 0.7182], ["P", "4a", 0, 0.1554, 0.7239], ["P", "4a", 0, 0.2267, 0.1732], ["P", "4a", 0, 0.3173, 0.6979], ["P", "4a", 0, 0.3455, 0.3666], ["P", "4a", 0, 0.4257, 0.9362], ["P", "4a", 0, 0.4683, 0.113], ["P", "8b", 0.1537, 0.0478, 0.5964], ["P", "8b", 0.1553, 0.3547, 0.223], ["P", "8b", 0.1604, 0.458, 0.8238], ["P", "8b", 0.1653, 0.2669, 0.6898], ["P", "8b", 0.1995, 0.4707, 0.4014], ["P", "8b", 0.2035, 0.156, 0.3953], ["P", "8b", 0.2053, 0.1233, 0.0386], ["P", "8b", 0.2063, 0.2415, 0.8851]], "relaxed_in": "r²SCAN", "starting_structure": "a calculated one from the Materials Project"}, "ground_state": {"method": "r²SCAN", "program": "dft", "energy_above_hull_meV_per_atom": 0, "magnetic_order": "none"}, "notes_on_the_results": {"notes": ["The polarisation would be the change from a reference, a non-polar structure halfway to the reversed crystal, and each one that DFT was given couldn't be relaxed, or changed too far as it relaxed. The search found only far references, which take a large shear, or a shift of over 1.2 Å for some atom or 0.56 Å as a root mean square. A real crystal may well not switch by so long a route. Of six far references that were found, DFT was given only the two that a learned potential, PET-OMat, chose after relaxing each itself. No value here is the potential's.", "The remaining notes are on the crystal's structure and ground state.", "At its size, the gap in r²SCAN is typically 20 to 40% too narrow, by our tests, and can be under half the real one."]}, "run_times": {"this_calculation": ["The learned potential PET-OMat, screening of polarisation-switching paths (72 atoms, 6 paths): 67 s on 4 vCPUs (Intel Xeon).", "r²SCAN relaxation, 4 runs (72 atoms): from 23 s (15 k-points, 2 steps) to 79 s (15 k-points, 21 steps) on 16 vCPUs (AMD EPYC), summing to 3.2 min.", "r²SCAN single point, 2 runs (72 atoms): 33 s (36 k-points) and 54 s (75 k-points) on 16 vCPUs (AMD EPYC).", "Together these used 79 vCPU-minutes."]}}